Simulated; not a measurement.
{"formula": "Zr4O5N2", "space_group": "P1", "property": "relaxed structure and formation energy", "method": {"name": "r²SCAN", "program": "dft", "known_error": "On oxides and halides in our tests, it missed measured formation enthalpies by 0.07 eV per atom and volumes by 1% on average. Its competing phases and elements may have used any of our builds. Put on one zero, their energies agreed within 0.13 meV per atom in nine of ten, but about one magnetic run in fifty ended in another state."}, "notes": ["A learned potential took the relaxation's first steps, and DFT finished it. No distortion of lower symmetry was looked for, except any that an order of spins or orbitals brings, so the crystal may be unstable against one.", "The hull is built from a list of measured and predicted phases of these elements, in the same method. Most of those were relaxed by a learned potential and then loosely by DFT, which in a few left the potential's cell as it was.", "In our tests the cohesive energies of 22 transition metals missed by 0.4 eV per atom on average, and a compound carries its elements' errors in proportion.", "A label such as Zr1 counts that element's sites, in the structure's order.", "The formation energy is relative to ω-Zr (lower in r²SCAN than its usual form), O₂ molecules and N₂ molecules.", "The relaxed crystal is itself among the listed phases, one from the Materials Project.", "The gap in r²SCAN is typically 20 to 30% too narrow, by our tests."], "structure": {"cell": {"a": 8.781, "b": 8.805, "c": 8.811, "alpha": 109.35, "beta": 109.51, "gamma": 109.26}, "sites": [["Zr", "1a", 0, 0, 0], ["Zr", "1a", 0.0034, 0.2608, 0.7735], ["Zr", "1a", 0.2106, 0.2032, 0.4728], ["Zr", "1a", 0.2158, 0.4821, 0.2612], ["Zr", "1a", 0.2394, 0.0073, 0.7695], ["Zr", "1a", 0.2589, 0.7171, 0.013], ["Zr", "1a", 0.4569, 0.9554, 0.5013], ["Zr", "1a", 0.4738, 0.1744, 0.2266], ["Zr", "1a", 0.4902, 0.4745, 0.9646], ["Zr", "1a", 0.5096, 0.7127, 0.7313], ["Zr", "1a", 0.7087, 0.4233, 0.7007], ["Zr", "1a", 0.7178, 0.2209, 0.9794], ["Zr", "1a", 0.7286, 0.9477, 0.1983], ["Zr", "1a", 0.7517, 0.709, 0.5199], ["Zr", "1a", 0.9422, 0.4323, 0.476], ["Zr", "1a", 0.973, 0.7229, 0.2742], ["O", "1a", 0.0103, 0.7147, 0.5305], ["O", "1a", 0.1932, 0.7148, 0.227], ["O", "1a", 0.2148, 0.4787, 0.5098], ["O", "1a", 0.2163, 0.9736, 0.5067], ["O", "1a", 0.2334, 0.2445, 0.7408], ["O", "1a", 0.2561, 0.2546, 0.248], ["O", "1a", 0.277, 0.4797, 0.0409], ["O", "1a", 0.434, 0.9268, 0.7343], ["O", "1a", 0.4445, 0.179, 0.4624], ["O", "1a", 0.481, 0.4522, 0.7112], ["O", "1a", 0.5142, 0.9521, 0.2761], ["O", "1a", 0.7191, 0.1865, 0.2196], ["O", "1a", 0.721, 0.7149, 0.2664], ["O", "1a", 0.7349, 0.9749, 0.9636], ["O", "1a", 0.7597, 0.5055, 0.9877], ["O", "1a", 0.7743, 0.7186, 0.7745], ["O", "1a", 0.9422, 0.1786, 0.4828], ["O", "1a", 0.9555, 0.4596, 0.2408], ["O", "1a", 0.9666, 0.9844, 0.7248], ["O", "1a", 0.9919, 0.2427, 0.0052], ["N", "1a", 0.0038, 0.4976, 0.7626], ["N", "1a", 0.2172, 0.9348, 0.9803], ["N", "1a", 0.4711, 0.7158, 0.9587], ["N", "1a", 0.4882, 0.2475, 0.0077], ["N", "1a", 0.4983, 0.7116, 0.4757], ["N", "1a", 0.6956, 0.4426, 0.4579], ["N", "1a", 0.7144, 0.1842, 0.7177], ["N", "1a", 0.9818, 0.9486, 0.2128]], "relaxed_in": "r²SCAN", "before_relaxation": {"source": "a calculated one from the Alexandria database", "space_group": "P1", "cell": {"a": 8.873, "b": 8.896, "c": 8.904, "alpha": 109.32, "beta": 109.54, "gamma": 109.26}, "sites": [["Zr", "1a", 0, 0, 0], ["Zr", "1a", 0.0029, 0.2612, 0.7736], ["Zr", "1a", 0.2074, 0.2012, 0.4704], ["Zr", "1a", 0.2147, 0.482, 0.2617], ["Zr", "1a", 0.2391, 0.0077, 0.7704], ["Zr", "1a", 0.2579, 0.716, 0.012], ["Zr", "1a", 0.4561, 0.9542, 0.5016], ["Zr", "1a", 0.4725, 0.1719, 0.2255], ["Zr", "1a", 0.4893, 0.4736, 0.9634], ["Zr", "1a", 0.5093, 0.7111, 0.73], ["Zr", "1a", 0.7073, 0.421, 0.6988], ["Zr", "1a", 0.7154, 0.2204, 0.9774], ["Zr", "1a", 0.7273, 0.9456, 0.1963], ["Zr", "1a", 0.7504, 0.7079, 0.5193], ["Zr", "1a", 0.9402, 0.4309, 0.4753], ["Zr", "1a", 0.9718, 0.722, 0.2745], ["O", "1a", 0.0093, 0.7137, 0.5297], ["O", "1a", 0.1919, 0.7138, 0.2258], ["O", "1a", 0.2141, 0.4786, 0.5096], ["O", "1a", 0.2156, 0.9726, 0.5062], ["O", "1a", 0.2321, 0.2431, 0.7398], ["O", "1a", 0.255, 0.2535, 0.2478], ["O", "1a", 0.2756, 0.4783, 0.0398], ["O", "1a", 0.434, 0.927, 0.7348], ["O", "1a", 0.4436, 0.1779, 0.4617], ["O", "1a", 0.4797, 0.4509, 0.7102], ["O", "1a", 0.5135, 0.9513, 0.2753], ["O", "1a", 0.7178, 0.1854, 0.2183], ["O", "1a", 0.7194, 0.7136, 0.2653], ["O", "1a", 0.734, 0.9738, 0.9629], ["O", "1a", 0.7583, 0.5034, 0.9865], ["O", "1a", 0.7734, 0.7172, 0.7741], ["O", "1a", 0.9413, 0.1776, 0.4818], ["O", "1a", 0.9543, 0.4586, 0.2401], ["O", "1a", 0.9655, 0.9833, 0.7242], ["O", "1a", 0.9908, 0.2418, 0.0047], ["N", "1a", 0.0025, 0.4971, 0.7616], ["N", "1a", 0.216, 0.9336, 0.9795], ["N", "1a", 0.4697, 0.7145, 0.9574], ["N", "1a", 0.4872, 0.2471, 0.0078], ["N", "1a", 0.4973, 0.7109, 0.475], ["N", "1a", 0.694, 0.4412, 0.4567], ["N", "1a", 0.714, 0.183, 0.7168], ["N", "1a", 0.9808, 0.9471, 0.212]]}}, "values": {"formation_energy_eV_per_atom": -3.127, "energy_above_hull_meV_per_atom": 7, "cohesive_energy_eV_per_atom": 7.36, "band_gap_eV": 2.9, "gap_is_direct": false, "least_direct_gap_eV": 3.1, "density_g_per_cm3": 5.97, "volume_Å3_per_atom": 11.96, "magnetic_order": "none", "dimensions_of_bonding": 3, "is_polar": true, "nearest_neighbours_Å": {"Zr–N": 2.06, "Zr–O": 2.08}, "neighbours": {"Zr1, Zr2, Zr5, Zr7 and Zr15": "2 N at 2.09 to 2.24 Å and 5 O at 2.13 to 2.31 Å", "Zr3": "7 O at 2.15 to 2.33 Å and 1 N at 2.21 Å [distorted ZrO₇N cube]", "Zr4 and Zr16": "6 O at 2.12 to 2.23 Å and 1 N at 2.20 to 2.21 Å", "Zr6": "3 N (1 at 2.08, 1 at 2.15 and 1 at 2.16 Å) and 3 O (1 at 2.15 and 2 at 2.23 Å)", "Zr8 and Zr11": "4 O at 2.12 to 2.29 Å and 3 N at 2.16 to 2.27 Å", "Zr9 and Zr10": "5 O at 2.11 to 2.35 Å and 2 N at 2.13 to 2.22 Å", "Zr12": "6 O at 2.18 to 2.45 Å and 2 N at 2.19 and 2.21 Å [distorted ZrO₆N₂ cube]", "Zr13": "5 O at 2.08 to 2.31 Å and 2 N at 2.16 and 2.18 Å", "Zr14": "2 N at 2.06 and 2.14 Å and 4 O at 2.12 to 2.22 Å", "O1, O2, O7, O11, O16 and O19": "4 Zr at 2.12 to 2.31 Å", "O3, O6, O8, O13, O15 and O17": "4 Zr at 2.12 to 2.45 Å", "O4, O5, O9, O10, O12, O14 and O20": "4 Zr at 2.08 to 2.28 Å", "O18": "4 Zr (1 at 2.17, 2 at 2.18 and 1 at 2.20 Å)", "N1, N2, N4, N5, N7 and N8": "4 Zr at 2.09 to 2.27 Å", "N3 and N6": "4 Zr at 2.06 to 2.20 Å"}, "shortest_distances_of_other_pairs_Å": {"Zr–Zr": 3.26}, "lowest_mixture_of_other_formulas": [{"formula": "ZrO2", "space_group": "P2_1/c", "share_of_atoms": 0.545, "formation_energy_eV_per_atom": -3.742, "structure_is_from": "the Materials Project"}, {"formula": "Zr2ON2", "space_group": "P1", "share_of_atoms": 0.455, "formation_energy_eV_per_atom": -2.404, "structure_is_from": "the Materials Project"}], "energy_above_that_mixture_meV_per_atom": 7}, "notes_on_the_results": {"notes": ["Through its 3 to 7 O and 1 to 3 N, each Zr shares edges with 6 to 12 Zr, and corners with 0 to 6 Zr.", "Another structure of this formula, one from the Materials Project in space group I4cm, lies 6 meV per atom below the crystal. That structure has a formation energy of −3.133 eV per atom and 12.0 Å³ per atom, and is listed with 44 atoms in its primitive cell. On its own mesh of k-points, that structure's gap is 2.8 eV in r²SCAN.", "No moments survive from a start with parallel spins.", "The band gap is indirect, from the zone-boundary point k = (−0.5, 0.5, 0.5) to Γ. The least direct gap lies at Γ. Here k is in the reciprocal axes of the conventional cell."]}, "run_times": {"relaxation_and_ground_state": ["The learned potential PET-MAD, first guess at the structure, which DFT may not use (44 atoms): 26 s on 4 vCPUs (AMD EPYC).", "r²SCAN single point, 2 runs (44 atoms): 49 s (3×3×3 k-mesh, spin-polarised) and 69 s (96 k-points) on 16 vCPUs (AMD EPYC).", "r²SCAN relaxation (44 atoms, 3×3×3 k-mesh, 7 steps): 39 s on 16 vCPUs (AMD EPYC).", "r²SCAN single point with band energies, 3 runs (44 atoms, 3×3×3 k-mesh): from 34 s (bands at 17 k-points) to 1.7 min (bands at 127 k-points) on 16 vCPUs (AMD EPYC), summing to 3.0 min.", "Together these used 91 vCPU-minutes."]}}